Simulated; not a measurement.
{"formula": "BaMg3Al", "space_group": "P2_1/m", "property": "optical response and colour of a metal", "method": {"name": "r²SCAN", "program": "dft", "known_error": "In our tests on 21 metals, its reflectance near 633 nm missed the measured one by 4 percentage points in the median, but by 19 to 28 in copper, TiN and AuAl₂, and in an earlier test by 38 in VN."}, "notes": ["The spectrum is that of independent particles, without local fields or spin–orbit coupling. The free electrons' damping isn't calculated, but taken as 0.1 eV. The transitions between bands are smeared by 0.1 eV, and their lifetimes, which would smooth peaks and dips, are left out.", "A reflectance is a flat surface's at normal incidence, and the colour is that of its mirror reflection in daylight. They and ε are means over polarisations. The film is free-standing and has that mean ε, and the sunlight is AM1.5G. The sphere is far smaller than the wavelength, and a value for a range is a mean over photon energy.", "The lowest plasmon is taken as the first energy at which ε₁ rises through zero with an ε₂ under 2, or under 5 if that zero is sharp. The strongest peak of energy loss can lie far higher. Over 8 eV ε₁ often grazes zero, so the plasmon can be many eV wide, and another zero could have counted. Its energy hasn't been tested against measurement."], "structure": {"cell": {"a": 7.955, "b": 4.759, "c": 8.029, "beta": 108.79}, "sites": [["Ba", "2e", 0.1957, 0.25, 0.1689], ["Mg", "2e", 0.0912, 0.25, 0.6322], ["Mg", "2e", 0.652, 0.25, 0.1111], ["Mg", "2e", 0.6637, 0.25, 0.4807], ["Al", "2e", 0.467, 0.25, 0.734]], "relaxed_in": "r²SCAN", "starting_structure": "a calculated one from the Alexandria database"}, "values": {"unscreened_plasma_energy_of_free_electrons_eV": 3.12, "least_unscreened_plasma_energy_over_polarisations_eV": 2.02, "polarisation_of_plasmon_and_onset": "in the direction in which the crystal conducts best", "lowest_plasmon_eV": 9.9, "interband_onset_eV": null, "reflectance_percent": {"450 nm": 68, "550 nm": 65, "633 nm": 65, "650 nm": 64}, "permittivity_at_633_nm": {"ε1": -9.1, "ε2": 26}, "interband_ε2": {"0.5 eV": 60, "0.75 eV": 44, "1 eV": 33, "1.25 eV": 28, "1.5 eV": 28, "2 eV": 25, "3 eV": 8.9, "5 eV": 2.1}, "plasmonic_quality_−ε1/ε2_at_633_nm": 0.35, "colour_CIELAB": {"L*": 85, "a*": 0, "b*": -2, "C*": 2}, "sunlight_absorbed_by_an_opaque_piece_percent": 35, "daylight_through_a_10_nm_film_percent": 19, "width_of_hyperbolic_range_eV": 0.0, "absorption_of_a_small_sphere_in_water_um2_per_um3": {"400 to 700 nm": 14, "700 to 1350 nm": 4.9}, "mean_interband_ε2_from_800_to_2500_nm": 36}, "ground_state": {"method": "r²SCAN", "program": "dft", "energy_above_hull_meV_per_atom": 58, "magnetic_order": "none"}, "notes_on_the_results": {"notes": ["The free electrons' plasma energy is 3.12 eV (3.9 along b, 3.2 at 47° from a and 2.0 at 28° from c). The plasmon is given for light polarised in the direction in which the crystal conducts best. That polarisation's ε₁ first rises through zero at 1.08 eV, but with an ε₂ of 21 that is too damped to count as a plasmon. The lowest zero that is sharp, or has little loss, is the plasmon at 9.90 eV.", "For light polarised in the direction in which the crystal conducts best, the ε₂ of the transitions between bands is already over 1 at 0.3 eV, the lowest energy that is looked at, so no onset is given. A clear window, in which it stays under 1 just above the plasmon, is looked for only where the plasmon lies under 5 eV.", "At 633 nm, depending on the polarisation, the reflectance runs from 63 to 67%, a contrast of 4 points.", "The absorption of a small sphere of it in water has no strong, clear peak between 0.5 and 5 eV, but rises to 256 μm² per μm³ by 5 eV. The sphere's plasmon needs ε₁ near −3.5 and a small ε₂.", "From 0.3 eV, the lowest energy that is looked at, to 1.76 eV, ε₁ is negative for one polarisation and positive for another. But to count as hyperbolic it has to be larger in size than ε₂ in both, and no such range is 0.05 eV wide. Within that stretch it comes nearest at 0.38 eV, where ε is −97 + 96i along b and 33 + 70i at 17° from c."]}, "run_times": {"this_property": ["r²SCAN single point with independent-particle optics (10 atoms, 224 k-points, 112-point k-mesh for the optics, 133 bands, k·p interpolation between the k-points): 32 s on 16 vCPUs (AMD EPYC)."]}}